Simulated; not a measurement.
{"formula": "Sr3CrV2O9", "space_group": "P-3m1", "property": "optical response and colour of a metal", "method": {"name": "r²SCAN+U (U = 1 eV on Cr and 1 eV on V)", "program": "dft", "known_error": "In our tests on 21 metals, its reflectance near 633 nm missed the measured one by 4 percentage points in the median, but by 19 to 28 in copper, TiN and AuAl₂, and in an earlier test by 38 in VN."}, "notes": ["The spectrum is that of independent particles, without local fields or spin–orbit coupling. The free electrons' damping isn't calculated, but taken as 0.1 eV. The transitions between bands are smeared by 0.1 eV, and their lifetimes, which would smooth peaks and dips, are left out.", "A reflectance is a flat surface's at normal incidence, and the colour is that of its mirror reflection in daylight. They and ε are means over polarisations. The film is free-standing and has that mean ε, and the sunlight is AM1.5G. The sphere is far smaller than the wavelength, and a value for a range is a mean over photon energy. The dip is the lowest clear local minimum from 390 to 750 nm, and its place is only rough.", "These are the figures of the magnetic order that is given, and can change much with that order. The plasma energy and colour can be far off if the moments are false.", "The lowest plasmon is taken as the first energy at which ε₁ rises through zero with an ε₂ under 2, or under 5 if that zero is sharp. The strongest peak of energy loss can lie far higher.", "The remaining notes are on the crystal's structure and ground state.", "r²SCAN+U can choose the wrong magnetic order, or give one to a crystal that really has none."], "caution": "The crystal's structure or ground state is in some doubt; see the notes after the results.", "structure": {"cell": {"a": 5.429, "c": 6.656}, "sites": [["Sr", "1a", 0, 0, 0], ["Sr", "2d", "1/3", "2/3", 0.3328], ["Cr", "1b", 0, 0, 0.5], ["V", "2d", "1/3", "2/3", 0.8287], ["O", "3e", 0.5, 0, 0], ["O", "6i", 0.1698, 0.8302, 0.6716]], "relaxed_in": "r²SCAN+U (U = 1 eV on Cr and 1 eV on V)", "starting_structure": "a calculated one from the Alexandria database"}, "values": {"unscreened_plasma_energy_of_free_electrons_eV": 2.09, "polarisation_of_plasmon_and_onset": "across c", "lowest_plasmon_eV": 0.98, "interband_onset_eV": null, "width_of_clear_window_above_plasmon_eV": 1.17, "reflectance_percent": {"450 nm": 22, "550 nm": 35, "633 nm": 22, "650 nm": 21}, "permittivity_at_633_nm": {"ε1": 7.8, "ε2": 0.14}, "dip_in_reflectance": {"wavelength_nm": 480, "reflectance_percent": 19}, "interband_ε2": {"0.5 eV": 3.7, "0.75 eV": 3.0, "1 eV": 0.81, "1.25 eV": 0.21, "1.5 eV": 0.01, "2 eV": 0.11, "3 eV": 4.6, "5 eV": 3.5}, "colour_CIELAB": {"L*": 61, "a*": -13, "b*": 12, "C*": 18}, "sunlight_absorbed_by_an_opaque_piece_percent": 76, "daylight_through_a_10_nm_film_percent": 60, "width_of_hyperbolic_range_eV": null, "absorption_of_a_small_sphere_in_water_um2_per_um3": {"400 to 700 nm": 7.6, "700 to 1350 nm": 2.3}, "mean_interband_ε2_from_800_to_2500_nm": 1.5}, "ground_state": {"method": "r²SCAN+U", "program": "dft", "energy_above_hull_meV_per_atom": 40, "magnetic_order": "ferrimagnetic"}, "notes_on_the_results": {"notes": ["The free electrons' plasma energy is 2.09 eV (2.2 across c and 1.8 along c). The plasmon is given for light polarised across c, where the crystal conducts best. With the transitions between bands, the lowest plasmon lies at 0.98 eV, where that polarisation's ε₁ rises through zero and ε₂, with the free electrons' part, is 1.0. By axis, the lowest plasmons are: 0.98 eV across c and none under 8 eV (a zero at 0.95 eV is too damped) along c.", "Up to 8 eV, the mean ε₂ of the transitions between bands has local peaks of 9.5 at 2.4 eV, 6.3 at 3.4 eV and 4.1 at 7.0 eV. For light polarised across c, the ε₂ of the transitions between bands is already over 1 at 0.3 eV, the lowest energy that is looked at, so no onset is given. But it falls under 1 higher up. Counting only energies below 5 eV, it stays there longest from 0.85 eV, and that stretch ends at 2.15 eV. It stays under 1 from the plasmon up to 2.15 eV, which is a clear window of 1.17 eV.", "At 633 nm, depending on the polarisation, it reflects 22% across c and 24% along c, a contrast of 3 points by the unrounded values.", "Between 0.5 and 5 eV, a small sphere of it in water absorbs with its most prominent peak at 0.81 eV, where its cross-section for each volume is 29 μm² per μm³ and ε is −3.0 + 2.2i for the polarisation that absorbs most. By 5 eV that cross-section has risen further, to 40. The sphere's plasmon needs ε₁ near −3.5 and a small ε₂.", "From 0.94 eV to 0.99 eV, ε₁ is negative for one polarisation and positive for another. But to count as hyperbolic it has to be larger in size than ε₂ in both, and no such range is 0.05 eV wide. Within that stretch it comes nearest at 0.97 eV, where ε is −0.08 + 1.1i across c and 0.29 + 2.2i along c.", "The order of its spins splits polarisations that the structure makes alike, so its contrast between polarisations and any hyperbolic range may owe something to that order, and aren't given as values.", "The remaining notes are on the crystal's structure and ground state.", "The crystal comes out as a metal with its U, which suits insulators: a U favours moments, and an order of charges or orbitals that would open a gap can be missed."]}, "run_times": {"this_property": ["r²SCAN+U single point with independent-particle optics (15 atoms, 576 k-points, 288-point k-mesh for the optics, 149 bands, k·p interpolation between the k-points, spin-polarised): 87 s on 16 vCPUs (AMD EPYC)."]}}